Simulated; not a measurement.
{"formula": "Tl2HgSnS4", "space_group": "I-42m", "property": "Bader charges", "method": {"name": "r²SCAN+rVV10, with Bader's analysis of the density", "program": "our DFT code", "known_error": "In our tests on over 100 crystals, our DFT code's and VASP's mean charges of an element differed by 0.01 e in the median, and by about 0.3 e at most, in perchlorates, where our DFT code's match a calculation with all the electrons."}, "notes": ["A Bader charge is not an oxidation state: in a salt it's usually smaller, and in an alloy it also counts how the atoms share the space.", "Our own script averages the atoms' charges, and gives any maximum of the density on a bond between two like atoms of a non-metal or metalloid to those atoms.", "The values leave out spin–orbit coupling.", "The remaining notes are on the crystal's structure and ground state.", "The gap in r²SCAN+rVV10 is typically 20 to 30% too narrow, by our tests.", "With spin–orbit coupling a gap in r²SCAN+rVV10 is usually too narrow, so it needn't be nearer the real one than the gap without."], "structure": {"cell": {"a": 7.768, "c": 6.754}, "sites": [["Tl", "4c", 0, 0.5, 0], ["Hg", "2a", 0, 0, 0], ["Sn", "2b", 0, 0, 0.5], ["S", "8i", 0.1694, 0.1694, 0.2716]], "relaxed_in": "r²SCAN+rVV10", "starting_structure": "a calculated one, made by putting other elements into a structure from the Materials Project or the Crystallography Open Database and relaxing it with the learned potential PET-OMat"}, "values": {"mean_charges_e": {"Tl": 0.63, "Hg": 0.57, "Sn": 1.58, "S": -0.85}, "mean_basin_volumes_Å3": {"Tl": 26.9, "Hg": 22.9, "Sn": 17.4, "S": 27.4}}, "ground_state": {"method": "r²SCAN+rVV10", "program": "our DFT code", "energy_above_hull_meV_per_atom": 15, "magnetic_order": "none"}, "run_times": {"this_property": ["Our DFT code, r²SCAN+rVV10 single point with Bader charges (8 atoms, 192 k-points): 40 s on 4 vCPUs (Intel Xeon)."]}}